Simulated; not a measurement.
{"formula": "CeN", "space_group": "Fm-3m", "property": "relaxed structure and formation energy", "method": {"name": "r²SCAN", "program": "dft", "known_error": "On compounds other than oxides and halides in our tests, it missed measured formation enthalpies by 0.06 eV per atom and volumes by 1.6% on average."}, "notes": ["A learned potential took the relaxation's first steps, and DFT finished it. No distortion of lower symmetry was looked for, except any that an order of spins or orbitals brings, so the crystal may be unstable against one.", "The hull is built from a list of measured and predicted phases of these elements, in the same method. Most of those were relaxed by a learned potential and then loosely by DFT, which in a few left the potential's cell as it was.", "The states at the Fermi level are averaged over about 0.1 eV.", "The formation energy is relative to fcc Ce and N₂ molecules.", "r²SCAN leaves the 4f electron of trivalent Ce at the Fermi level, which can make an insulator a metal. A partly filled 4f shell has several states in r²SCAN, and a calculation can end in one that is up to 0.1 eV per atom above the lowest.", "r²SCAN can give a metal moments that are too large, or that the real one lacks, and can choose the wrong order.", "The moment on Ce is the spin alone, without the orbital moment, which opposes the spin and is usually larger."], "caution": "Some of these results are doubtful; see the notes after them.", "values": {"formation_energy_eV_per_atom": -1.7, "energy_above_hull_meV_per_atom": 0, "cohesive_energy_eV_per_atom": 6.08, "band_gap_eV": 0.0, "states_at_fermi_level_per_eV_per_atom": 0.88, "unenhanced_sommerfeld_coefficient_mJ_per_K2_per_mol_of_atoms": 2.08, "density_g_per_cm3": 7.81, "volume_Å3_per_atom": 16.39, "magnetic_order": "ferromagnetic", "kind_of_order_is_decided_in_this_method": false, "net_moment_μB_per_formula_unit": 0.69, "dimensions_of_bonding": 3, "is_polar": false, "nearest_neighbours_Å": {"Ce–N": 2.54}, "neighbours": {"Ce": "6 N at 2.54 Å and 12 Ce at 3.59 Å [CeN₆ octahedron]", "N": "6 Ce at 2.54 Å"}, "lowest_mixture_of_other_formulas": [{"formula": "Ce6N5", "space_group": "C2/m", "share_of_atoms": 0.611, "formation_energy_eV_per_atom": -1.503, "structure_is_from": "Alexandria"}, {"formula": "Ce3N4", "space_group": "R-3m", "share_of_atoms": 0.389, "formation_energy_eV_per_atom": -1.582, "structure_is_by_analogy": true}], "energy_above_that_mixture_meV_per_atom": -165}, "measured": ["Measured at an unlisted temperature: a = 5.011 Å (Wyckoff, Crystal Structures, volume 1, 1963; COD 9008612). The relaxed volume is 4.2% larger.", "The measured enthalpy of formation is −1.763 ± 0.035 eV per atom, by oxide-melt drop solution calorimetry, taken here to be of the form with space group Fm-3m (Tessier et al., Zeitschrift für Anorganische und Allgemeine Chemie, 2001).", "Measurements find no magnetic order, from the magnetic susceptibility (quoted by Kanchana et al., Physical Review B, 2011).", "The measured bulk modulus is 156 GPa, with its pressure derivative fixed at 4, at room temperature, by x-ray diffraction under pressure, on a powder (Staun Olsen et al., Journal of Alloys and Compounds, 2012).", "Another published value of the bulk modulus is 135.2 GPa, at room temperature, by x-ray diffraction under pressure, on a powder (Nielsen et al., arXiv:1701.04237, 2017).", "A measured enthalpy of formation is usually for about 298 K, and from the elements in their standard states. It includes zero-point motion and the heat that the compound and its elements take up from 0 K, which a calculated formation energy leaves out.", "Measured: Sommerfeld coefficient 4.15 mJ/(K²·mol of atoms) (quoted value).", "Measured: band gap 0 eV (a metal, no gap).", "Measured: cohesive energy 293 kcal/mol (six-coordinate structure).", "Measured: density 7.89 g/cm³.", "Measured: density 8.09 g/cm³ (X-ray density).", "Measured: density 8.09 g/cm³ (cubic, theoretical).", "Measured: formation enthalpy -78.2 kcal/mol (298 K).", "Measured: formation enthalpy -78 kcal/mol (298 K).", "Measured: volume 15.73 Å³/atom (diffraction)."], "structure": {"cell": {"a": 5.08}, "sites": [["Ce", "4a", 0, 0, 0], ["N", "4b", 0.5, 0.5, 0.5]], "relaxed_in": "r²SCAN", "before_relaxation": {"source": "a measured one from the Crystallography Open Database", "space_group": "Fm-3m", "cell": {"a": 5.011}, "sites": [["Ce", "4a", 0, 0, 0], ["N", "4b", 0.5, 0.5, 0.5]]}}, "notes_on_the_results": {"notes": ["Through its 6 N, Ce shares edges with 12 Ce, and corners with 6 Ce (Ce–N–Ce 180°).", "Learned potentials relaxed some other structures of this formula and put them higher, and DFT didn't calculate them. The nearest is in space group P6_3/mmc, and is estimated to lie about 150 meV per atom higher.", "The relaxed crystal is itself among the listed phases, one from the Materials Project, and the Materials Project or the COD lists a sample in its space group.", "The magnetic order is undecided, since the lowest states are too close to rank with confidence."]}, "run_times": {"relaxation_and_ground_state": ["r²SCAN single point, 9 runs: from 2 s (2 atoms, 13×13×13 k-mesh, light settings) to 43 s (8 atoms, 864 k-points, spin-polarised, light settings) on 4 vCPUs (AMD EPYC), summing to 2.2 min.", "r²SCAN single point, 3 runs (8 atoms, spin-polarised): from 22 s (864 k-points, light settings) to 55 s (2,000 k-points) on 16 vCPUs (AMD EPYC), summing to 1.7 min.", "r²SCAN relaxation, 3 runs (2 atoms, spin-polarised): from 24 s (14×14×14 k-mesh, 5 steps) to 45 s (20×20×20 k-mesh, 4 steps) on 4 vCPUs (AMD EPYC), summing to 1.8 min.", "r²SCAN relaxation (4 atoms, 4,000 k-points, spin-polarised, 5 steps): 96 s on 16 vCPUs (AMD EPYC).", "r²SCAN single point with band energies (2 atoms, 20×20×20 k-mesh, bands at 199 k-points, spin-polarised): 22 s on 4 vCPUs (AMD EPYC).", "Together these used 70 vCPU-minutes."]}}